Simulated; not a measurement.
{"formula": "CaLa2GeN", "space_group": "P4/mmm", "property": "Bader charges", "method": {"name": "r²SCAN, with Bader's analysis of the density", "program": "our DFT code", "known_error": "In our tests on over 100 crystals, our DFT code's and VASP's mean charges of an element differed by 0.01 e in the median, and by about 0.3 e at most, in perchlorates, where our DFT code's match a calculation with all the electrons."}, "notes": ["A Bader charge is not an oxidation state: in a salt it's usually smaller, and in an alloy it also counts how the atoms share the space.", "Our own script averages the atoms' charges, and gives any maximum of the density on a bond between two like atoms of a non-metal or metalloid to those atoms.", "Electrons between the atoms, as in an electride, count as an atom's unless the density has a maximum there."], "values": {"mean_charges_e": {"Ca": 1.32, "La": 1.37, "Ge": -2.17, "N": -1.9}, "mean_basin_volumes_Å3": {"Ca": 14.6, "La": 24.2, "Ge": 42.8, "N": 15.7}}, "structure": {"cell": {"a": 5.026, "c": 4.811}, "sites": [["Ca", "1a", 0, 0, 0], ["La", "2e", 0, 0.5, 0.5], ["Ge", "1c", 0.5, 0.5, 0], ["N", "1b", 0, 0, 0.5]], "relaxed_in": "r²SCAN", "starting_structure": "a calculated one from the Alexandria database"}, "ground_state": {"method": "r²SCAN", "program": "our DFT code", "energy_above_hull_meV_per_atom": 33, "magnetic_order": "none"}, "run_times": {"this_property": ["Our DFT code, r²SCAN single point with Bader charges (5 atoms, 686 k-points): 10 s on 4 vCPUs (AMD EPYC)."]}}